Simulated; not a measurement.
{"material": "amorphous SiO₂/largely crystalline HfO₂ with an oxide layer of 75% Al and 25% V", "family": "dipole layers between amorphous silica and largely crystalline hafnia", "design": {"dopant": "V", "codopant": "Al", "share": 75}, "added_cations_1e14_per_cm2": {"Al": 5.44, "V": 1.81}, "method": "Learned potentials made this structure. NEP89 quenched the two films, and PET-MAD relaxed them, and then, with every mass set to 25 u, melted the middle of the stack at 5000 K, held it at 3200 K for 4.5 ps, cooled it to 1400 K in 9 ps and then to 100 K, and relaxed it. r²SCAN at 500 eV (PAW, Γ point, dipole correction) then relaxed it for up to 12 steps, towards 0.12 eV/Å. Atoms tagged 0 stayed where the potentials put them, and those tagged 2 moved as one body. The undoped stacks' and crystalline oxides' values were calculated beforehand in the DFT code, with the same PAW files. A threshold shift is the vacuum step of a blank, which is the same stack with a layer of HfO₂, less this stack's.", "check_against_measurements": "This method missed its check: for six elements, differences between mean shifts were 0.32 V off, where 0.25 was allowed and predicting no change gives 0.44. That supports a large change's direction, and not its size. The other quantities are unchecked. Measured with Al alone, in other stacks: +40 mV for each 10¹⁴/cm² (Suarez-Segovia et al., IEEE Electron Device Letters), and +0.12 V for 0.56 nm of its oxide (Zheng et al., IEEE Transactions on Electron Devices, 2022). No measured shift was compared for V.", "limits": "There is no silicon channel, gate metal or fixed charge, and the layer was put at the interface by hand. The potentials have no explicit long-range electrostatics. PET-MAD's energies favour large dipoles more than r²SCAN's do, so it probably exaggerates differences between layers. The slab's free faces can set its gap. The melt's height is fixed by an assumed volume for each oxide, which the added thickness mostly repeats.", "note": "This is one small glass. Its step scatters from glass to glass by 0.6 to 1.2 V, depending on the layer, so only the mean of many is a prediction. A state's shares are as the DFT code divides it among the atoms, and another division would give other shares.", "zero_of_the_shifts": "The blank only adds HfO₂ to HfO₂, which should shift nothing, yet its vacuum step lies 0.26 ± 0.05 V from that of the stack with no layer, for an unknown cause. So the zero of these shifts is unsure by about that much, and those from the blank were mostly more negative than the measured ones.", "threshold_shift_of_all_cells_V": {"mean": 0.284, "standard_error": 0.077, "cells": 127, "mean_from_the_stack_with_no_layer": 0.555}, "r2SCAN": {"vacuum_step_hafnia_less_silica_eV": -1.808, "slab_gap_eV": 1.989, "highest_filled_state_shares": {"O": 0.95, "Si": 0.03, "Hf": 0.01, "Al": 0.01, "V": 0.0}, "lowest_empty_state_shares": {"O": 0.26, "Si": 0.01, "Hf": 0.01, "Al": 0.0, "V": 0.71}, "threshold_shift_V": 0.842, "largest_force_left_eV_per_angstrom": 0.08, "dopants": {"Al": {"effective_coordination_number": 4.23, "oxygen_bond_angstrom": 1.815, "share_of_its_oxygens_on_Si": 0.29, "share_of_its_oxygens_on_Hf": 0.71}, "V": {"effective_coordination_number": 3.45, "oxygen_bond_angstrom": 1.727, "share_of_its_oxygens_on_Si": 0.14, "share_of_its_oxygens_on_Hf": 0.86}}, "Si_O_Si_bridges": 41, "oxygens_on_one_Si": 14, "O_O_bonds": 0}, "HSE06_on_that_structure": {"vacuum_step_hafnia_less_silica_eV": -1.91, "slab_gap_eV": 3.27}, "structure_from_the_learned_potentials": {"cell_angstrom": [10.5, 10.5, 29.0], "elements": "O Si Si Si O O O Si O O O O O O O Si O O Si Si O O Si O O Si O O Si O Si O Si O Si O O O Si O O O O O Si Si O O O Si O O O O Si O O Si O O O O O Si O Si O Si Si Si O O O O Hf O O O Hf Hf O Hf O Hf Hf O O Hf O O O O Hf O O O O Hf Hf O O O Hf O O Hf O O O O Hf O Hf Hf O O Hf Hf Hf O O O O O O O O O Hf O O Hf Hf Hf Hf O O O O Hf O O O O O O Al V O O O O Al O O O V Al Al O O Al O Al O O", "tags": "0001010110010101001110110111000101111000000100001001010101111010110001011212121111122222121211121222222211212221121212112122121111212212112221111111111111111111111111", "positions_angstrom": [[7.743, 0.365, 5.829], [9.655, 6.299, 8.448], [7.18, 1.645, 6.704], [5.225, 8.189, 13.412], [1.966, 5.513, 6.031], [2.639, 3.524, 10.034], [10.245, 7.582, 7.663], [1.334, 9.15, 10.317], [10.322, 9.819, 10.035], [6.762, 8.245, 5.635], [7.498, 1.3, 8.282], [7.772, 0.38, 13.015], [8.402, 5.485, 7.797], [1.764, 0.025, 11.186], [0.429, 5.288, 8.369], [7.91, 10.487, 14.583], [3.124, 0.401, 7.056], [3.268, 7.054, 7.793], [10.032, 7.166, 11.368], [2.75, 3.826, 11.627], [6.545, 5.46, 11.506], [9.973, 4.476, 6.078], [5.055, 6.004, 11.373], [4.516, 7.18, 12.392], [5.882, 6.712, 7.622], [10.266, 3.0, 12.311], [6.47, 8.772, 12.584], [7.172, 10.194, 10.434], [1.796, 0.036, 7.925], [5.55, 1.588, 6.505], [4.544, 6.226, 8.38], [1.078, 7.693, 10.97], [3.195, 3.532, 8.472], [9.297, 6.95, 9.9], [3.763, 3.98, 14.441], [8.403, 1.225, 15.524], [5.2, 7.351, 14.855], [1.057, 1.199, 8.82], [6.973, 10.341, 8.831], [4.412, 6.795, 5.495], [4.245, 4.676, 7.998], [9.366, 8.758, 5.643], [4.045, 2.17, 8.581], [3.877, 4.94, 11.609], [7.913, 9.271, 6.224], [8.308, 4.665, 6.4], [7.144, 5.593, 5.596], [2.264, 9.379, 8.971], [0.044, 2.252, 13.72], [2.872, 6.86, 6.216], [5.365, 10.351, 8.473], [4.766, 6.598, 9.904], [7.734, 9.245, 7.872], [2.42, 0.89, 14.026], [6.051, 6.814, 6.01], [10.28, 1.956, 11.053], [7.751, 3.126, 6.374], [6.649, 10.283, 11.968], [9.287, 9.402, 14.928], [9.589, 8.167, 12.65], [7.509, 5.797, 13.904], [1.903, 3.441, 7.46], [8.767, 3.537, 12.366], [0.908, 4.65, 6.937], [1.213, 3.86, 12.124], [10.056, 7.959, 14.214], [0.64, 10.018, 6.954], [0.274, 8.526, 6.463], [4.538, 0.976, 7.623], [0.534, 0.795, 10.312], [1.712, 7.989, 5.825], [1.445, 2.393, 18.12], [6.555, 2.06, 17.709], [2.181, 5.817, 21.683], [10.145, 2.536, 19.397], [10.154, 2.321, 21.477], [0.721, 0.654, 16.353], [2.182, 9.317, 21.686], [1.975, 4.359, 17.761], [4.779, 5.632, 19.358], [9.038, 2.021, 17.835], [4.707, 9.713, 15.96], [2.823, 9.001, 18.897], [3.648, 9.316, 23.084], [6.312, 0.573, 21.982], [7.427, 2.324, 21.684], [4.9, 5.822, 21.5], [6.312, 7.571, 21.982], [9.765, 6.682, 15.167], [4.943, 0.57, 23.456], [0.081, 5.899, 17.839], [7.758, 4.073, 23.501], [4.653, 9.532, 19.448], [9.118, 4.208, 19.502], [8.211, 7.777, 19.155], [7.425, 9.322, 21.687], [6.614, 9.795, 15.201], [3.648, 2.315, 23.084], [8.904, 2.321, 23.065], [10.197, 7.571, 23.431], [7.756, 0.574, 23.499], [10.153, 5.82, 21.477], [3.647, 5.816, 23.082], [4.899, 9.321, 21.501], [0.806, 0.397, 19.775], [1.172, 2.235, 15.266], [2.5, 7.565, 23.5], [0.373, 9.16, 17.687], [2.5, 4.066, 23.5], [4.943, 7.567, 23.457], [1.068, 0.566, 21.965], [5.96, 6.07, 17.769], [9.708, 9.346, 19.438], [1.068, 4.066, 21.962], [8.828, 0.649, 19.942], [2.499, 0.566, 23.505], [2.792, 7.136, 14.859], [8.904, 5.82, 23.064], [1.745, 7.526, 17.939], [5.928, 4.032, 19.906], [10.198, 4.068, 23.433], [5.59, 7.58, 19.792], [10.195, 0.571, 23.432], [4.943, 4.07, 23.458], [0.525, 7.472, 19.785], [4.9, 2.323, 21.501], [3.752, 0.523, 17.02], [3.629, 0.886, 19.505], [2.037, 0.401, 18.128], [2.148, 6.099, 16.431], [2.182, 2.315, 21.686], [6.58, 5.704, 15.506], [1.067, 7.567, 21.962], [8.904, 9.32, 23.064], [5.04, 2.345, 19.159], [7.427, 5.821, 21.685], [0.415, 3.913, 16.184], [2.895, 6.123, 18.854], [7.758, 7.571, 23.499], [6.312, 4.072, 21.983], [10.153, 9.321, 21.477], [3.884, 3.824, 18.378], [1.076, 4.277, 19.751], [6.184, 0.519, 19.719], [3.126, 8.422, 16.41], [3.587, 2.958, 12.996], [7.939, 2.639, 16.63], [3.974, 0.956, 13.411], [4.89, 1.222, 14.713], [9.702, 5.784, 12.052], [5.255, 4.289, 14.972], [4.135, 9.348, 13.897], [9.804, 5.296, 16.278], [5.708, 9.038, 17.711], [2.906, 3.246, 15.621], [7.565, 7.382, 16.554], [6.894, 7.65, 18.042], [7.692, 0.868, 18.609], [10.222, 5.618, 19.619], [3.018, 5.339, 14.04], [5.202, 0.543, 12.063], [8.075, 5.141, 12.376], [8.144, 4.395, 16.27], [9.757, 10.192, 16.55], [8.451, 9.975, 17.739], [1.174, 8.093, 14.271]]}, "structure_after_r2SCAN": {"cell_angstrom": [10.5, 10.5, 29.0], "elements": "O Si Si Si O O O Si O O O O O O O Si O O Si Si O O Si O O Si O O Si O Si O Si O Si O O O Si O O O O O Si Si O O O Si O O O O Si O O Si O O O O O Si O Si O Si Si Si O O O O Hf O O O Hf Hf O Hf O Hf Hf O O Hf O O O O Hf O O O O Hf Hf O O O Hf O O Hf O O O O Hf O Hf Hf O O Hf Hf Hf O O O O O O O O O Hf O O Hf Hf Hf Hf O O O O Hf O O O O O O Al V O O O O Al O O O V Al Al O O Al O Al O O", "tags": "0001010110010101001110110111000101111000000100001001010101111010110001011212121111122222121211121222222211212221121212112122121111212212112221111111111111111111111111", "positions_angstrom": [[7.743, 0.365, 5.829], [9.655, 6.299, 8.448], [7.18, 1.645, 6.704], [5.284, 8.157, 13.346], [1.966, 5.513, 6.031], [2.602, 3.517, 10.014], [10.245, 7.582, 7.663], [1.319, 9.164, 10.303], [10.305, 9.824, 10.014], [6.762, 8.245, 5.635], [7.498, 1.3, 8.282], [7.799, 0.38, 12.916], [8.402, 5.485, 7.797], [1.729, 0.034, 11.185], [0.429, 5.288, 8.369], [7.945, 10.473, 14.472], [3.124, 0.401, 7.056], [3.268, 7.054, 7.793], [10.039, 7.172, 11.319], [2.767, 3.812, 11.599], [6.605, 5.442, 11.411], [9.973, 4.476, 6.078], [5.104, 5.962, 11.324], [4.56, 7.102, 12.386], [5.882, 6.712, 7.622], [10.275, 2.995, 12.28], [6.497, 8.743, 12.485], [7.222, 10.177, 10.404], [1.796, 0.036, 7.925], [5.55, 1.588, 6.505], [4.544, 6.226, 8.38], [1.085, 7.695, 10.931], [3.195, 3.532, 8.472], [9.272, 6.957, 9.882], [3.789, 3.98, 14.352], [8.429, 1.216, 15.393], [5.249, 7.369, 14.812], [1.057, 1.199, 8.82], [6.973, 10.341, 8.831], [4.412, 6.795, 5.495], [4.245, 4.676, 7.998], [9.366, 8.758, 5.643], [4.045, 2.17, 8.581], [3.961, 4.86, 11.532], [7.913, 9.271, 6.224], [8.308, 4.665, 6.4], [7.144, 5.593, 5.596], [2.264, 9.379, 8.971], [0.055, 2.164, 13.642], [2.872, 6.86, 6.216], [5.365, 10.351, 8.473], [4.764, 6.62, 9.897], [7.734, 9.245, 7.872], [2.468, 0.838, 13.986], [6.051, 6.814, 6.01], [10.257, 1.989, 10.994], [7.751, 3.126, 6.374], [6.665, 10.266, 11.909], [9.312, 9.397, 14.812], [9.553, 8.182, 12.555], [7.52, 5.889, 13.793], [1.903, 3.441, 7.46], [8.786, 3.555, 12.392], [0.908, 4.65, 6.937], [1.235, 3.838, 12.132], [10.063, 7.964, 14.099], [0.64, 10.018, 6.954], [0.274, 8.526, 6.463], [4.538, 0.976, 7.623], [0.509, 0.801, 10.295], [1.712, 7.989, 5.825], [1.512, 2.374, 17.929], [6.616, 2.057, 17.546], [2.23, 5.792, 21.496], [10.206, 2.522, 19.21], [10.203, 2.297, 21.289], [0.769, 0.622, 16.221], [2.231, 9.293, 21.498], [2.049, 4.346, 17.557], [4.827, 5.594, 19.181], [9.099, 1.987, 17.662], [4.76, 9.686, 15.843], [2.872, 8.972, 18.736], [3.697, 9.291, 22.896], [6.361, 0.548, 21.794], [7.476, 2.299, 21.496], [4.949, 5.797, 21.312], [6.361, 7.546, 21.794], [9.798, 6.683, 15.043], [4.992, 0.545, 23.268], [0.135, 5.89, 17.669], [7.807, 4.048, 23.313], [4.69, 9.526, 19.273], [9.168, 4.187, 19.302], [8.263, 7.755, 19.04], [7.474, 9.298, 21.499], [6.652, 9.758, 15.063], [3.697, 2.291, 22.896], [8.954, 2.296, 22.877], [10.246, 7.547, 23.243], [7.805, 0.549, 23.312], [10.202, 5.796, 21.289], [3.696, 5.791, 22.894], [4.948, 9.297, 21.313], [0.856, 0.386, 19.597], [1.217, 2.203, 15.151], [2.549, 7.541, 23.312], [0.399, 9.126, 17.528], [2.549, 4.042, 23.312], [4.992, 7.543, 23.269], [1.117, 0.542, 21.777], [6.0, 6.048, 17.601], [9.736, 9.333, 19.269], [1.117, 4.041, 21.774], [8.869, 0.633, 19.779], [2.548, 0.541, 23.317], [2.807, 7.152, 14.682], [8.954, 5.795, 22.876], [1.783, 7.506, 17.776], [5.971, 3.993, 19.718], [10.247, 4.043, 23.245], [5.659, 7.549, 19.617], [10.244, 0.546, 23.244], [4.992, 4.045, 23.27], [0.582, 7.442, 19.613], [4.95, 2.298, 21.313], [3.907, 0.5, 16.991], [3.654, 0.862, 19.413], [2.098, 0.38, 17.989], [2.182, 6.109, 16.247], [2.231, 2.29, 21.498], [6.612, 5.698, 15.399], [1.116, 7.542, 21.774], [8.952, 9.296, 22.876], [5.066, 2.312, 18.973], [7.476, 5.797, 21.497], [0.448, 3.903, 16.022], [2.951, 6.095, 18.661], [7.807, 7.546, 23.311], [6.361, 4.047, 21.795], [10.202, 9.296, 21.289], [3.937, 3.804, 18.207], [1.124, 4.251, 19.571], [6.231, 0.502, 19.529], [3.126, 8.453, 16.231], [3.588, 2.932, 12.95], [7.993, 2.635, 16.477], [4.016, 0.912, 13.344], [4.953, 1.203, 14.621], [9.766, 5.782, 12.015], [5.29, 4.285, 14.853], [4.174, 9.322, 13.778], [9.846, 5.289, 16.124], [5.76, 8.989, 17.56], [2.939, 3.271, 15.556], [7.634, 7.345, 16.443], [6.951, 7.628, 17.923], [7.739, 0.858, 18.444], [10.278, 5.586, 19.437], [3.048, 5.329, 13.915], [5.223, 0.532, 11.985], [8.118, 5.162, 12.314], [8.193, 4.386, 16.114], [9.801, 10.174, 16.416], [8.482, 9.946, 17.588], [1.181, 8.098, 14.11]]}, "run_times": ["melt and quench of 2 cells with the learned potential PET-MAD, 64 runs (166 atoms): 2,394 to 5,449 s each on 4 vCPUs (AMD EPYC, Intel Xeon).", "r²SCAN relaxation, 128 runs (166 atoms): 111 to 646 s each on 16 vCPUs (AMD EPYC, Intel Xeon).", "HSE06 single point, 4 runs (166 atoms): 408 to 1,117 s each on 16 vCPUs (AMD EPYC, Intel Xeon)."]}